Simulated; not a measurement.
{"formula": "Cu2ZnSiSeS3", "space_group": "Cm", "property": "electronic permittivity and Born charges", "method": {"name": "HSE06 perturbation theory, with the ions held, on the structure from r²SCAN", "program": "dft", "known_error": "In our tests of HSE06 on 19 crystals without moments, the electronic permittivity was typically 2% from the measured one, and at worst 35% too low."}, "notes": ["Those differ slightly, which adds to the error of any difference between the runs, and can by itself fail a check.", "The indices and the reflectance, at normal incidence, hold well below the gap and above the vibrations, and the polarisability is by Clausius and Mossotti's relation. A single permittivity is a mean over directions, and the single index and the reflectance follow from the mean electronic permittivity. The principal indices are listed lowest first, and the birefringence is their spread.", "Tensors have x along a and y in the plane of a and b, and a Born tensor is that of the atom at its site's listed position, with a row for each direction of the field. An element's sites are numbered in the structure's order.", "The structure's stability wasn't tested in HSE06.", "The remaining notes are on the crystal's structure and ground state.", "r²SCAN puts Cu's and Ag's filled d levels too high, so such a compound's gap is typically 0.6 to 1.1 eV too narrow, and can close."], "caution": "Some of these results are doubtful; see the notes after them.", "structure": {"cell": {"a": 7.52, "b": 7.457, "c": 6.494, "beta": 125}, "sites": [["Cu", "4b", 0, 0.2341, 0], ["Zn", "2a", 0.4942, 0, 0.4802], ["Si", "2a", 0.9834, 0, 0.4815], ["Se", "2a", 0.3543, 0, 0.7406], ["S", "2a", 0.8759, 0, 0.7255], ["S", "4b", 0.3677, 0.2673, 0.2394]], "relaxed_in": "r²SCAN", "starting_structure": "a calculated one from the Open Quantum Materials Database"}, "values": {"electronic_permittivity": 6.32, "refractive_index": 2.51, "principal_refractive_indices": [2.48, 2.509, 2.551], "birefringence": 0.071, "reflectance_below_the_gap": 0.186, "electronic_polarisability_Å3_per_formula_unit": 22.8, "electronic_permittivity_tensor": [[6.31, 0, 0.05], [0, 6.15, 0], [0.05, 0, 6.49]], "born_charges_e": [{"site": "Cu", "mean": 0.73, "tensor": [[0.66, 0.04, 0.02], [-0.08, 0.75, -0.07], [0.03, -0.12, 0.78]]}, {"site": "Zn", "mean": 2.17, "tensor": [[2.44, 0, -0.05], [0, 2.43, 0], [0.01, 0, 1.64]]}, {"site": "Si", "mean": 2.88, "tensor": [[2.88, 0, 0.02], [0, 2.87, 0], [-0.04, 0, 2.88]]}, {"site": "Se", "mean": -1.45, "tensor": [[-2.06, 0, -0.2], [0, -0.93, 0], [-0.23, 0, -1.36]]}, {"site": "S1", "mean": -1.68, "tensor": [[-2.41, 0, 0.27], [0, -1.07, 0], [0.28, 0, -1.56]]}, {"site": "S2", "mean": -1.69, "tensor": [[-1.08, -0.05, -0.04], [0, -2.4, -0.26], [-0.04, -0.29, -1.58]]}]}, "ground_state": {"method": "r²SCAN", "program": "dft", "energy_above_hull_meV_per_atom": 10, "magnetic_order": "none"}, "notes_on_the_results": {"notes": ["The field's k-mesh was a little too coarse. So HSE06's response is corrected by two thirds of the change that r²SCAN shows from that mesh to a converged one, since HSE06's electronic permittivity changed by about that share in our tests. Uncorrected, the mean electronic permittivity is 6.17.", "Where the gap without exact exchange is narrow or closed, as it is here, HSE06's electronic permittivity can be far off."]}, "run_times": {"this_property": ["HSE06 single point (8 atoms, 60 k-points): 25 s on 16 vCPUs (AMD EPYC).", "HSE06 DFPT permittivity and Born charges with their ground state (8 atoms, 60 k-points): 9.7 min on 16 vCPUs (AMD EPYC).", "r²SCAN DFPT permittivity and Born charges with their ground state (8 atoms, 60 k-points): 58 s on 16 vCPUs (AMD EPYC).", "r²SCAN DFPT permittivity and Born charges with their ground state (8 atoms, 147 k-points, further k-points of its own for the field's response): 48 s on 16 vCPUs (AMD EPYC).", "Together these used 3.2 vCPU-hours."]}}